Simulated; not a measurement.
{"formula": "CoNi3", "space_group": "R-3m", "property": "surface energy and work function", "of": {"face": "(1 0 -1 1)", "termination": "half a plane of Ni, with Ni at 0.53 Å and Co at 1.06 Å beneath it as cut"}, "method": {"name": "r²SCAN on a slab", "program": "dft", "known_error": "In our r²SCAN tests on four faces of Fe and Ni, work functions were 0.25 to 1.0 eV too low, and Fe's mean surface energy matched measurement; other magnets' are untested."}, "notes": ["The slab was started in the crystal's magnetic order, and no other was tried at the face.", "The surface stress is rough: in our test on one face of a metal, it went from 0.8 to 1.9 N/m with the mesh and the thickness.", "The moments are sizes, for each element's outermost atoms, however deep those lie. Each is within a sphere whose radius is about 0.4 of its atom's shortest bond, so a change in that bond at the face changes the value by that alone.", "The cut leaves half of one plane on each side, and a face that ends in a whole plane can have very different values.", "The cut breaks 45.2 Ni–Ni (2.45 to 2.47 Å), 10.0 Co–Co (2.45 Å) and 10.0 Co–Ni (2.47 Å) bonds per nm², for the two new faces together.", "The slab is bare and stoichiometric. A learned potential (PET-OMat) chose its cut and starting positions, from which r²SCAN relaxed it. A reconstruction may have been missed, and no other thickness was tried.", "The remaining notes are on the crystal's structure and ground state.", "r²SCAN puts the magnetic metals Cr, Fe and Co too low in energy beside many of their compounds, so one that has been made can seem unstable, most of all where that element is among its competing phases.", "r²SCAN can give a metal moments that are too large, or that the real one lacks, and can choose the wrong order."], "values": {"surface_energy_J_per_m2": 2.47, "work_function_eV": 4.7, "tensile_surface_stress_averaged_over_directions_N_per_m": 1.9, "outer_atoms_move_out_from_slab_middle_A": {"Ni": -0.12}, "moment_within_spheres_of_topmost_atoms_μB": {"Ni": 0.89, "Co": 2.04}, "their_moment_within_spheres_in_the_crystal_μB": {"Ni": 0.76, "Co": 1.97}}, "structure": {"cell": {"a": 2.454, "c": 24.272}, "sites": [["Co", "3a", 0, 0, 0], ["Ni", "3b", 0, 0, 0.5], ["Ni", "6c", 0, 0, 0.2502]], "relaxed_in": "r²SCAN", "starting_structure": "a calculated one from the Alexandria database", "slab": {"atoms": 40, "thickness_A": 10.6, "surface_cell": {"a": 2.45, "b": 16.24, "gamma": 90.0}}}, "ground_state": {"method": "r²SCAN", "program": "dft", "energy_above_hull_meV_per_atom": 16, "magnetic_order": "ferromagnetic"}, "notes_on_the_results": {"notes": ["Another cut of this face gives 2.48 J/m², as the mean of its two sides."]}, "run_times": {"this_property": ["The learned potential PET-OMat, first guess at the structure, which DFT may not use (4 atoms): 13 s on 4 vCPUs (Intel Xeon).", "The learned potential PET-OMat, screening and relaxations of candidate slabs, 3 runs (at most 96 atoms): from 17 s (1 face) to 91 s (13 faces) on 16 vCPUs (Intel Xeon), summing to 2.3 min.", "r²SCAN relaxation in a fixed cell, 4 runs (spin-polarised, cell with vacuum, 4 steps): from 9 s (8 atoms, 225 k-points) to 2.3 min (40 atoms, 45 k-points) on 16 vCPUs (AMD EPYC), summing to 5.2 min.", "r²SCAN single point, 3 runs (spin-polarised): from 25 s (8 atoms, 529 k-points, cell with vacuum) to 86 s (4 atoms, 4,991 k-points) on 4 vCPUs (AMD EPYC), summing to 2.6 min.", "r²SCAN single point, 5 runs (spin-polarised): from 34 s (4 atoms, 5,313 k-points) to 4.9 min (40 atoms, 92 k-points, cell with vacuum) on 16 vCPUs, summing to 11 min.", "Together these used 5.3 vCPU-hours.", "These runs were for 4 cuts of its faces together."]}}